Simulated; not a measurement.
{"formula": "C", "space_group": "Fd-3m", "property": "point defect", "of": {"defect": "interstitial N"}, "method": {"name": "DD-RSH-CAM supercell at one k-point, with the atoms relaxed from where r²SCAN left them after a search in PBEsol, and corrected for its size, with r²SCAN's changes of energy in a larger supercell of 280 atoms", "program": "VASP 6.6.1, with our DFT code for the band gap and the permittivities, and pydefect 0.10.1 for the correction", "known_error": "This sort of defect wasn't checked systematically, but donors' levels deeper than 0.1 eV were 0.4 eV from measured ones on average, and anion vacancies' 0.2 eV; those tests had no larger supercell and no relaxation in the hybrid. This method failed a later check on impurities of many sorts, though it would have passed without the cases in Ge. It missed 6 of 24 measured levels, and we allowed at most a fifth. With each missed one put at a band edge, it was off by 19% of the gap on average, and a guess of mid-gap by 28%. That leaves out 82 more, which it hadn't settled or hadn't been run for. Of the 17 in hosts other than Ge it missed 3, and was off by 14%, against that guess's 25%."}, "notes": ["Each charge's spin was chosen at a k-point that splits degenerate levels, and in PBEsol unless another came close there, so a higher one may be the true one. Only its likeliest places were calculated, so a lower one may have been missed. Only the nearest neighbours are listed, so longer bonds may be left out.", "The remaining notes are on the crystal's structure and ground state.", "A real form can lie above another if it is made at high pressure or temperature. DFT can also misrank two forms, as r²SCAN puts rutile above anatase, and hcp Co above bcc.", "The gap in r²SCAN is typically 20 to 30% too narrow, by our tests."], "caution": "Some of these results are doubtful; see the notes after them.", "structure": {"origin_choice": 2, "cell": {"a": 3.56}, "sites": [["C", "8a", 0.125, 0.125, 0.125]], "relaxed_in": "r²SCAN", "starting_structure": "a measured one from the Crystallography Open Database"}, "values": {"host_band_gap_eV": 5.57, "stable_charges": [1, 0, -1], "transition_levels": [{"charges": "+1/0", "above_valence_band_eV": 0.88, "below_conduction_band_eV": 4.69}, {"charges": "0/-1", "above_valence_band_eV": 4.22, "below_conduction_band_eV": 1.35}], "capture_of_a_carrier": {"charge_before": -1, "captures": "hole", "zero_phonon_line_eV": 4.22, "relaxation_energy_eV": 0.07, "mean_phonon_energy_meV": null, "huang_rhys_factor": null, "classical_barrier_to_nonradiative_capture_eV": null, "emission_peak_if_radiative_eV": 4.15, "emission_width_at_300_K_eV": 0.14}}, "ground_state": {"method": "r²SCAN", "program": "our DFT code", "energy_above_hull_meV_per_atom": 113, "magnetic_order": "none"}, "notes_on_the_results": {"notes": ["Charges from +1 to −3 were calculated, in a supercell of 128 atoms whose images lie 10.1 Å apart. There, at one mean-value k-point, away from Γ, VASP relaxed 13 defect structures with PBEsol, and then, with r²SCAN, the best at each charge that the defect held. A relaxation stops, often at its first step in the second functional, once it is predicted to gain under 4 meV more in the first or 8 meV in the second, and that gain is counted. One that runs out of steps may have up to 50 meV left. The size correction (after Kumagai and Oba) uses a static permittivity of 5.8.", "VASP then relaxed the perfect cell and four of the defect's structures in DD-RSH-CAM, on the same lattice. The perfect cell's atoms hardly moved. The valence-band top is the perfect cell's highest level, moved by r²SCAN's step from its k-point to the true top, and the gap of 5.6 eV is DD-RSH-CAM's by our DFT code. DD-RSH-CAM's share of exact exchange falls from 100% at short range to 17% at long range, which is the inverse of the crystal's electronic permittivity, and is half way between at 0.3 Å.", "With r²SCAN, VASP also relaxed the states that are stable or nearly so in a larger supercell, of 280 atoms whose images lie 12.8 Å apart, and corrected them likewise. That changed their energies by −0.14 eV at +1, −0.27 eV at 0 and −0.42 eV at −1. DD-RSH-CAM wasn't run in that cell, and its energies at those charges are given the same changes. A still larger cell might move a level by up to as much again, either way.", "As the Fermi level rises through the gap, the defect's charge goes from +1 to 0, then −1. (+1/0) lies 0.88 eV above the valence-band top and 4.69 eV below the conduction-band bottom. (0/−1) lies 4.22 eV above the valence-band top and 1.35 eV below the conduction-band bottom.", "Counting from the valence-band top, the study from r²SCAN's energies, in HSE06's gap of 5.3 eV, has (+1/0) at 0.75 eV; (0/−1) at 4.06 eV. That puts (+1/0) 4.55 eV and (0/−1) 1.24 eV below HSE06's conduction-band bottom.", "At a charge of −1, it has 3 C at 1.27 to 1.37 Å. At a charge of 0, with one unpaired electron and 63% of the atoms' spin on one C, it has 3 C at 1.27 to 1.38 Å. At a charge of +1, it has 3 C at 1.26 to 1.39 Å.", "The defect's own relaxation in DD-RSH-CAM gained 0.01 eV at +1, 0.01 eV at 0, 0.01 eV at −1 and 0.04 eV at −3.", "At a charge of −1 the defect can capture a hole from the valence-band top, which frees 4.22 eV. The atoms then move, by 0.3 amu^½ Å in mass-weighted distance, and give 0.07 eV to phonons, so the emission peaks at 4.15 eV. They relax too little within the cell for the phonons' energy to be told from noise, but by a classical estimate the band is 0.14 eV wide at half its height at 300 K. As it came, that energy is 122 meV, for a Huang–Rhys factor of 0.6, which is only for information. The two states' parabolas cross 61.3 eV up, which is the classical barrier to capture without light. Any error in DD-RSH-CAM's gap passes into these energies. With so little relaxation the barrier can't be told from noise either. This hybrid's light wasn't checked against measurement.", "The functionals r²SCAN, HSE06 and DD-RSH-CAM agree that this defect can turn positive (a donor level) or negative (an acceptor level), and that it is stable at a charge of +1, 0 and −1. A level counts here however deep it is, and needn't dope the crystal. Of the levels that can be compared, (+1/0) differs most: r²SCAN, HSE06 and DD-RSH-CAM put it 14%, 14% and 16% of the way up their gaps, and differ by 2% of the gap. These results aren't independent: each hybrid starts from r²SCAN's structures and spins and tries no other charge, and r²SCAN takes HSE06's band edges.", "Across a series of dopants between the atoms in this crystal, r²SCAN, HSE06 and DD-RSH-CAM mostly agree on the trend of the levels that all three give as values. Among 16 dopants, 144 pairs of those levels have the same charges and lie at least 5% of the gap apart in some functional, and all three put 138 of these pairs in the same order. That leaves out any level that one of them doesn't settle, on which they may agree less. On whether a dopant can turn positive, negative, both or neither anywhere in the gap, they agree for 16 of the 16 whose stable charges all three give.", "The remaining notes are on the crystal's structure and ground state.", "Another structure of this formula, a measured one (COD 1200018) in space group R-3m, whose strongest bonds, judged by their lengths, form layers, lies 113 meV per atom below the crystal."]}, "run_times": {"this_property": ["Our DFT code, r²SCAN DFPT permittivity and Born charges with their ground state (2 atoms, 9×9×9 k-mesh, further k-points of its own for the field's response): 3 s on 4 vCPUs (Intel Xeon 6975P-C).", "Our DFT code, RPA@r²SCAN dielectric matrix at one q-point with its ground state (2 atoms, 3×3×3 k-mesh, 101 empty bands, 150 eV screening cutoff): 1 s on 4 vCPUs (AMD EPYC).", "Our DFT code, DD-RSH-CAM single point (2 atoms, 432 k-points): 1 s on 16 vCPUs (AMD EPYC).", "Our DFT code, DD-RSH-CAM's screened stand-in single point with band energies (2 atoms, 432 k-points, bands at 2 k-points): 2 s on 16 vCPUs (AMD EPYC).", "Our DFT code, r²SCAN single point (2 atoms, 9×9×9 k-mesh): 3 s on 4 vCPUs (AMD EPYC).", "Our DFT code, HSE06 single point with band energies (2 atoms, 432 k-points, bands at 2 k-points): 3 s on 16 vCPUs (Intel Xeon).", "Our DFT code, r²SCAN single point with band energies (2 atoms, 12×12×12 k-mesh, bands at 4 k-points): 2 s on 4 vCPUs (AMD EPYC).", "Our DFT code, r²SCAN DFPT Γ-point phonons, permittivity and Born charges with their ground state (2 atoms, 9×9×9 k-mesh, further k-points of its own for the field's response): 4 s on 4 vCPUs (AMD EPYC).", "pydefect, finite-size charge corrections, 20 runs: 2 to 4 s each on 4 vCPUs, summing to 46 s.", "Its runs, timed or not, include those on the perfect crystal, and the semilocal search for the defect's structures."]}}